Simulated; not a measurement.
{"formula": "C6N2Se2S2Cl2", "space_group": "P2_1/c", "property": "band gap under pressure", "method": {"name": "r²SCAN+rVV10, from cells of slightly less and more volume with the shape and atoms relaxed, at 0 K", "program": "dft", "known_error": "In our tests of r²SCAN on nine mostly stiff crystals without moments, the gap's dE/d ln V was on average 1.0 eV from the measured one and its dE/dP 7 meV per GPa, though a soft crystal's error per GPa can be many times that."}, "notes": ["Its molecules, chains or layers are only weakly bound to one another, so the modulus, and any slope per GPa, is rough."], "caution": "The crystal's structure or ground state is in some doubt; see the notes after the results.", "structure": {"cell": {"a": 7.311, "b": 3.926, "c": 17.3, "beta": 113.48}, "sites": [["C", "4e", 0.0186, 0.0674, 0.4238], ["C", "4e", 0.1464, 0.1037, 0.5777], ["C", "4e", 0.1738, 0.1777, 0.5008], ["N", "4e", 0.3329, 0.1627, 0.0021], ["Se", "4e", 0.481, 0.5432, 0.3962], ["S", "4e", 0.3307, 0.2499, 0.1701], ["Cl", "4e", 0.0389, 0.1537, 0.3302]], "relaxed_in": "r²SCAN+rVV10", "starting_structure": "a measured one from the Crystallography Open Database"}, "values": {"gap_slope_with_pressure_meV_per_GPa": -60.5, "gap_slope_with_log_volume_eV": 1.12, "least_direct_gap_slope_with_log_volume_eV": 1.6, "hydrostatic_bulk_modulus_GPa": 18.6}, "ground_state": {"method": "r²SCAN+rVV10", "program": "dft", "energy_above_hull_meV_per_atom": 294, "band_gap_eV": 0.73, "magnetic_order": "none"}, "notes_on_the_results": {"notes": ["With 2% less and more volume (steps of 0.02 in ln V), and the shape and atoms relaxed, the pressure changes by +0.40 and −0.34 GPa, which is a bulk modulus of 18.6 GPa. Each 1% of volume changes a by 0.05%, b by 0.70% and c by 0.25%, and the angles too.", "The r²SCAN+rVV10 gap changes by −21 meV when squeezed and by +24 meV when stretched, so dE/d ln V is 1.12 eV and dE/dP is −60.5 meV per GPa.", "The least direct gap changes by −31 meV when squeezed and by +33 meV when stretched, so its dE/d ln V is 1.60 eV and its dE/dP is −86.4 meV per GPa.", "The remaining notes are on the crystal's structure and ground state.", "In our tests on crystals of molecules, so narrow a gap in r²SCAN+rVV10 was typically 25 to 40% narrower than HSE06's, which may itself be too narrow."]}, "run_times": {"this_property": ["r²SCAN+rVV10 relaxation in a fixed cell, 7 runs (28 atoms, 96 k-points): from 17 s (1 step) to 1.8 min (7 steps) on 16 vCPUs (Intel Xeon), summing to 5.8 min.", "r²SCAN+rVV10 single point with band energies, 3 runs (28 atoms, 48 k-points, bands at 37 k-points): 15 to 21 s each on 16 vCPUs (Intel Xeon), summing to 54 s.", "Together these used 1.8 vCPU-hours."]}}